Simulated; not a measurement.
{"formula": "CuF2", "space_group": "Pbca", "property": "magnetic ground state among collinear orders", "method": {"name": "r²SCAN", "program": "dft", "known_error": "On insulators without a U in our tests, it told rightly whether a magnet has a net moment or is an antiferromagnet in 124 of 135, missed measured ordered moments by 0.4 μB on average, and gave an order to 9 of 22 that really have none. Its competing phases and elements may have used any of our builds. Put on one zero, their energies agreed within 0.13 meV per atom in nine of ten, but about one magnetic run in fifty ended in another state."}, "notes": ["The moments are spins alone, and a site's is that within a sphere whose radius is about 0.4 of its atom's shortest bond."], "caution": "Some of these results are doubtful; see the notes after them.", "values": {"magnetic_order": "antiferromagnetic", "kind_of_order_is_decided_in_this_method": true, "net_moment_μB_per_formula_unit": 0.0, "site_moments_μB": {"Cu": [0.74, -0.74]}, "list_of_orders": [{"order": "the ground state's order (spins opposed in all of the Cu–Cu pairs at 3.43 Å, all at 3.62 Å and none at 3.75 Å)", "energy_meV_per_magnetic_atom": -20}, {"order": "spins opposed in all of the Cu–Cu pairs at 3.43 Å, half at 3.62 Å and half at 3.75 Å", "energy_meV_per_magnetic_atom": -19.1}, {"order": "spins opposed in all of the Cu–Cu pairs at 3.43 Å, none at 3.62 Å and all at 3.75 Å", "energy_meV_per_magnetic_atom": -17.7}, {"order": "spins opposed in half of the Cu–Cu pairs at 3.43 Å, half at 3.62 Å and none at 3.75 Å", "energy_meV_per_magnetic_atom": -10.1}, {"order": "parallel spins", "energy_meV_per_magnetic_atom": 0}]}, "structure": {"cell": {"a": 4.673, "b": 5.072, "c": 5.552}, "sites": [["Cu", "4a", 0, 0, 0], ["F", "8c", 0.1767, 0.1886, 0.381]], "relaxed_in": "r²SCAN", "starting_structure": "a calculated one from the Alexandria database"}, "ground_state": {"method": "r²SCAN", "program": "dft", "energy_above_hull_meV_per_atom": 13}, "notes_on_the_results": {"notes": ["By their coarse meshes of k-points, the list's energies can be several meV off.", "The crystal lies 13 meV per atom above another structure of this formula, a measured one (COD 1533167) in space group P2_1/c.", "Spins are opposed in all of the Cu–Cu pairs at 3.45 Å and in all at 3.63 Å. The spins form alternating (100) layers, 2.3 Å apart.", "This is the lowest state found from 16 collinear starts. The list's distances and energies, per Cu, are from rougher runs with fewer k-points, on the structure relaxed from parallel spins. With the two compared states relaxed and with the full k-points, this state lies 23 meV per Cu below parallel spins. The list leaves out further states, from −9.5 up.", "Without a U, the gap in r²SCAN of a compound with moments on an open d shell can be several times too narrow."]}}